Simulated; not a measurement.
{"formula": "RhF4", "space_group": "P2_1/c", "property": "Bader charges", "method": {"name": "r²SCAN+rVV10, with Bader's analysis of the density", "program": "our DFT code", "known_error": "In our tests on over 100 crystals, our DFT code's and VASP's mean charges of an element differed by 0.01 e in the median, and by about 0.3 e at most, in perchlorates, where our DFT code's match a calculation with all the electrons."}, "notes": ["A Bader charge is not an oxidation state: in a salt it's usually smaller, and in an alloy it also counts how the atoms share the space.", "Our own script averages the atoms' charges, and gives any maximum of the density on a bond between two like atoms of a non-metal or metalloid to those atoms.", "The remaining notes are on the crystal's structure and ground state.", "Without a U, the gap in r²SCAN+rVV10 of a compound with moments on an open d shell can be several times too narrow.", "r²SCAN+rVV10 can choose the wrong magnetic order, or give one to a crystal that really has none."], "caution": "The crystal's structure or ground state is in some doubt; see the notes after the results.", "structure": {"cell": {"a": 5.455, "b": 4.623, "c": 5.436, "beta": 118.87}, "sites": [["Rh", "2a", 0, 0, 0], ["F", "4e", 0.1716, 0.238, 0.3449], ["F", "4e", 0.3153, 0.7332, 0.6435]], "relaxed_in": "r²SCAN+rVV10", "starting_structure": "a calculated one from the Alexandria database"}, "values": {"mean_charges_e": {"Rh": 2.01, "F": -0.5}, "mean_basin_volumes_Å3": {"Rh": 10.5, "F": 12.4}}, "ground_state": {"method": "r²SCAN+rVV10", "program": "our DFT code", "energy_above_hull_meV_per_atom": 40, "magnetic_order": "antiferromagnetic"}, "notes_on_the_results": {"notes": ["The remaining notes are on the crystal's structure and ground state.", "The crystal lies 40 meV per atom above another structure of this formula, one built by analogy with a form of IrF₄, in space group Fdd2.", "The ground state leaves out spin–orbit coupling, which is strong on Rh, and can change or remove the moments, and with them the order and any gap."]}, "run_times": {"this_property": ["Our DFT code, r²SCAN+rVV10 single point with Bader charges (20 atoms, 360 k-points, spin-polarised): 77 s on 16 vCPUs (AMD EPYC)."]}}